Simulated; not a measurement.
{"formula": "MnVS4", "space_group": "C2/m", "property": "magnetocrystalline anisotropy and orbital moments", "method": {"name": "r²SCAN with spin–orbit coupling, in the projected form, by second variation, summed by tetrahedra, without the spins' canting", "program": "dft", "known_error": "On 20 ferromagnetic metals in our tests, given their measured structures and orders, it had the measured easy direction for 16 and the anisotropy constant within a factor of two for 10, but another order can reverse its sign. r²SCAN has no unique form for spins that can tilt. On 60 random magnets with small cells, in the DFT code but with smearing, older PAW data and coarser k-meshes, the spin–orbit part in its multicollinear form, which we trust less, differed from the projected form's by a median of 21%, and had the other sign for 6."}, "notes": ["The anisotropy field is 2K/M, the magnetic hardness is √(K/μ₀M²), and the bound on the energy product is for a coercivity as large as that field.", "The anisotropy is for 0 K, and includes the dipolar energy. We haven't tested the orbital moments against measurements.", "An element's sites are numbered as they come in the structure.", "The remaining notes are on the crystal's structure and ground state.", "Without a U, r²SCAN+rVV10 can turn an insulating sulfide or selenide with moments into a metal, as r²SCAN did GaV₄S₈ in our tests, though most such metals had no gap in HSE06 either.", "r²SCAN+rVV10 can give a metal moments that are too large, or that the real one lacks, and can choose the wrong order."], "structure": {"cell": {"a": 12.577, "b": 3.299, "c": 5.85, "beta": 117.91}, "sites": [["Mn", "2a", 0, 0, 0], ["V", "2d", 0, 0.5, 0.5], ["S", "4i", 0.122, 0, 0.4517], ["S", "4i", 0.3788, 0, 0.0427]], "relaxed_in": "r²SCAN+rVV10", "starting_structure": "a calculated one from the Alexandria database"}, "values": {"anisotropy_constant_MJ_per_m3": 0.023, "anisotropy_energy_meV_per_magnetic_atom": 0.0077, "easy_axis": "[0.10 0 1]", "hard_axis": "[1 0 0.59]", "direction_is_clear_of_the_k_point_error": true, "anisotropy_field_T": 0.13, "magnetic_hardness_parameter": 0.39, "bound_on_the_energy_product_kJ_per_m3": 32, "spin_magnetisation_T": 0.44, "orbital_moments_μB": {"spins along [0.10 0 1]": {"Mn": 0.002, "V": -0.021, "S1": 0.003}, "spins along b": {"Mn": 0.002, "V": -0.02, "S1": 0.002}}}, "ground_state": {"method": "r²SCAN+rVV10", "program": "dft", "energy_above_hull_meV_per_atom": 29, "magnetic_order": "ferromagnetic"}, "notes_on_the_results": {"notes": ["Spin–orbit coupling is added to the collinear state by second variation. In r²SCAN the spin moments within atomic spheres are Mn 3.08, V 1.18, S1 −0.15, S2 −0.12 μB. The magnetic atoms are taken to be those of Mn and V.", "The easiest direction is [0.10 0 1]. Spins along b cost 0.0077 meV per magnetic atom more, and along [1 0 0.59], the hardest, 0.0462. The barrier between the first two is K = 0.0231 MJ/m³, to within about 0.0038 from the k-points and how they are summed.", "In meV per magnetic atom, the energy along b less that along [0.10 0 1] is made of +0.0164 from spin–orbit coupling in second variation with smearing, +0.0001 from removing the smearing and −0.0088 from the dipolar fields between the atoms (without a sample's shape). Half the change in each element's spin–orbit energy is Mn +0.0076, V +0.0115, S −0.0035. That splits what two elements cause together equally between them, and would add up to the first part if second order were exact.", "Orbital moments are means over a site's atoms, projected on orthogonalised (Löwdin) atomic orbitals, in second variation, and positive where parallel to the atom's spin.", "The dipolar part is summed over the spin density of the run without spin–orbit coupling. It leaves out each atom's field on itself, taking an atom to be all the points that lie nearest to it. With touching spheres as the atoms, it would be −0.0087 meV per magnetic atom, in place of −0.0088.", "In its projected form, r²SCAN sees the spin density only along the direction that is being tested, so a tilt of the spins away from that direction has no exchange field. Symmetry lets the spins cant when they lie along some of these directions. The projected form leaves out the energy of that canting, which can exceed the whole anisotropy, and reverse its sign.", "The finest k-mesh has 3,072 points. The directions' energies are summed on it by tetrahedra, which have no smearing but converge more slowly with the k-mesh. The density, the spin and orbital moments and the elements' shares have a Gaussian smearing of 0.1 eV. The PAW data and the cutoff, of 528 eV, are the defaults of the DFT code."]}, "run_times": {"this_property": ["r²SCAN single point (6 atoms, 384 k-points, spin-polarised): 27 s on 4 vCPUs (Intel Xeon).", "NumPy and SciPy, dipolar sum over the spin density: 4 s on 4 vCPUs (Intel Xeon).", "r²SCAN single point with force-theorem magnetic anisotropy, continued from the converged state, 2 runs (6 atoms, 384 k-points, spin-polarised): 51 s and 3.1 min (3,072-point k-mesh for the non-self-consistent bands) on 4 vCPUs (Intel Xeon).", "Together these used 18 vCPU-minutes."]}}